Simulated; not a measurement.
{"material": "amorphous Al₂O₃", "defect": "C in place of O", "method": "These results are calculated by density functional theory, in the hybrid HSE06 unless a key names another functional. The film is modelled by 6 periodic cells, with no surface, which were chosen from 8 for a low energy and a wide gap. First the learned potential PET-MAD-S 1.6 quenched them from the melt at about 60 K/ps, with springs to keep hot anions from pairing. r²SCAN then aged each by keeping whichever of over 100 local disturbances lowered it, and r²SCAN+rVV10 relaxed it to zero stress. Plain r²SCAN then relaxed its atoms once more. Each site is a random O atom of a cell. The film only relaxes about the defect, and isn't melted or annealed with it, so an impurity that was there during growth may be bonded otherwise. Our plane-wave PAW DFT code relaxed each charge at fixed volume and spin, first in r²SCAN (500 eV) from distorted starts and from the neighbouring charges' structures, and then in HSE06 (450 eV) from the best of those, at the k-point (¼, ¼, ¼), with Γ too for the band edges. Spin–orbit coupling and zero-point motion are left out. Charged cells have Kumagai and Oba's correction, and vertical levels that of Gake et al., both in our own code, with the film's dielectric constants from perturbation theory in r²SCAN, at Γ in one to three of its cells.", "known_error": "In our tests, mostly on vacancies, H and main-group guests in oxides and nitrides, a site's thermodynamic level in HSE06 moved by 0.05 eV in VASP at the same structures (root mean square), by 0.2 in a cell four times as large, and by 0.2 with 60% more starts, which moved a mean of six sites by 0.1. Most hardly moved, and a few by 1 eV or more. Those starts moved HSE06's vertical levels by 0.4 eV, and formation energies in both HSE06 and r²SCAN by 0.2, apart from two sites in Si₃N₄. Where we compared them, HSE06's gaps of such cells lay from about 1.5 eV under measured ones (SiO₂ and AlN) to about 1 over (Nb₂O₅), so whether a level near an edge is in a real film's gap isn't settled.", "check_against_measurements": "In HSE06, eleven vertical levels in amorphous oxides were 0.9 eV from measured absorption, photoemission and detrapping energies (root mean square), which misses our bar of 0.6, though an absorption also has the attraction that these leave out. The error in a change was 1.2 eV, against 2.1 for predicting none. HSE06's thermodynamic levels in two silicate glasses failed against redox potentials in melts: under 80% of pairs were in order, and changes were worse than predicting none. A melt compensates each charge and these cells don't, and the errors follow the defect's charge, by about 1 eV for each unit.", "definitions": "A level is the Fermi level at which two relaxed charges are equal in energy, whatever barrier lies between them. A vertical level keeps the atoms of its first charge, and has no attraction between electron and hole. Each method's edges are its own highest filled and lowest empty levels of the same cell with nothing added. They can be tail states, and they and the film's own traps can lie on the miscoordinated atoms that a fast quench leaves. U is the level at which a charge gains an electron less that at which it loses one. It is given only at sites where every carrier is on or beside the defect, so its mean needn't be the difference of the mean levels. A carrier counts as spread if under about half of it lies in a sphere of 15 atoms' volume. So small a cell can't hold a shallow, hydrogen-like state. A state with no unpaired electron is spin-restricted. Each method has its own state of each charge, which is the lowest that it found, except that one with a spread carrier has to be 0.7 eV lower to count, and one with a carrier trapped elsewhere 0.5 eV. Charges that weren't tried can be lower, as the film itself can trap further carriers. A bond is any contact within 0.45 Å of the covalent radii's sum that no third atom bridges at over 80°. Formation energies have the Fermi level at the method's own valence edge, and exchange atoms with graphite and O₂ molecules. They leave out what the glass itself gained, where undoing the defect shows a gain. An atom's spin or share is that in its Voronoi cell.", "charges_tried": ["+2", "+1", "0", "−1", "−2"], "site": "2 of 6", "place_angstrom": [5.6, 1.76, 0.26], "bonds_of_the_O_that_was_there_in_r2scan": "Al at 1.80, Al at 1.81, Al at 2.02 Å", "the_host_cells_atoms_by_number_of_bonds_in_r2scan": {"Al": {"4": 15, "5": 23, "6": 6}, "O": {"3": 53, "4": 13}}, "structure_before_relaxing_made_from_the_r2scan_host": {"lattice_angstrom": [[10.613, 0.201, -0.081], [0.205, 10.437, 0.081], [-0.082, 0.079, 10.507]], "positions_angstrom": {"Al1": [0.09, 1.56, 0.84], "Al2": [10.36, 4.73, 2.03], "Al3": [6.08, 9.12, 5.41], "Al4": [9.08, 7.19, 0.72], "Al5": [10.92, 10.19, 6.19], "Al6": [1.1, 4.56, 4.69], "Al7": [6.62, 8.23, 0.24], "Al8": [9.06, 8.56, 5.36], "Al9": [1.17, 6.33, 0.69], "Al10": [4.14, 3.89, 6.07], "Al11": [7.08, 5.2, 1.77], "Al12": [8.58, 2.74, 2.85], "Al13": [2.58, 0.48, 10.49], "Al14": [9.51, 4.34, 10.03], "Al15": [2.22, 7.5, 3.26], "Al16": [2.23, 0.08, 2.8], "Al17": [2.49, 2.92, 2.47], "Al18": [5.13, 1.25, 6.06], "Al19": [7.21, 7.86, 8.08], "Al20": [0.53, 5.56, 7.91], "Al21": [8.42, 10.6, 7.16], "Al22": [1.73, 3.21, 9.79], "Al23": [7.7, 0.56, 4.2], "Al24": [4.94, 3.39, 0.65], "Al25": [4.23, 6.46, 1.15], "Al26": [4.42, 6.78, 4.52], "Al27": [8.57, 10.39, 1.24], "Al28": [3.4, 0.84, 7.99], "Al29": [3.11, 9.39, 5.75], "Al30": [7.22, 7.48, 3.51], "Al31": [3.38, 5.25, 9.05], "Al32": [4.31, 8.61, 8.99], "Al33": [5.32, 0.55, 1.58], "Al34": [9.28, 2.84, 5.79], "Al35": [1.35, 7.0, 5.89], "Al36": [0.6, 8.96, 0.97], "Al37": [8.89, 1.88, 8.99], "Al38": [0.77, 8.59, 8.83], "Al39": [8.07, 4.79, 7.88], "Al40": [5.87, 0.5, 9.29], "Al41": [1.98, 2.05, 5.36], "Al42": [5.67, 2.74, 3.42], "Al43": [5.21, 6.2, 7.2], "Al44": [8.29, 5.3, 4.63], "O45": [8.32, 8.74, 7.01], "O46": [2.55, 9.13, 3.89], "O47": [5.61, 7.96, 4.1], "O48": [4.9, 7.86, 0.37], "O49": [7.68, 9.16, 4.2], "O50": [2.32, 1.61, 3.64], "O51": [1.3, 4.11, 2.92], "O52": [4.42, 4.56, 7.69], "O53": [2.65, 3.84, 5.13], "O54": [8.09, 3.51, 9.12], "O55": [4.93, 5.49, 5.53], "O56": [3.56, 0.18, 1.6], "O57": [6.92, 5.65, 3.52], "O58": [7.93, 7.68, 9.81], "O59": [6.89, 6.04, 7.9], "O60": [4.64, 10.19, 5.4], "O61": [0.76, 0.08, 1.77], "O62": [8.58, 7.0, 4.72], "O63": [9.1, 1.82, 7.19], "O64": [3.36, 1.94, 6.51], "O65": [9.35, 4.43, 3.54], "O66": [6.83, 9.94, 0.89], "O67": [7.57, 0.63, 8.7], "O68": [8.4, 4.39, 6.17], "O69": [5.33, 2.82, 5.15], "O70": [6.1, 9.01, 8.99], "O71": [10.71, 7.76, 10.08], "O72": [4.14, 6.87, 8.51], "O73": [3.13, 7.54, 5.64], "O74": [3.75, 6.57, 2.88], "O75": [10.49, 2.8, 9.6], "O76": [10.85, 8.54, 5.49], "O77": [1.85, 2.16, 0.93], "O78": [9.48, 8.92, 1.32], "O79": [8.15, 2.31, 4.53], "O80": [1.4, 6.33, 4.22], "O81": [1.78, 4.55, 8.55], "O82": [2.77, 6.14, 10.64], "O83": [0.5, 5.4, 6.19], "O84": [0.35, 2.83, 5.37], "O85": [1.73, 7.82, 1.67], "O86": [5.88, 7.9, 6.69], "O87": [1.59, 0.27, 5.76], "O88": [7.36, 7.29, 1.71], "O89": [10.36, 6.49, 1.81], "O90": [0.6, 4.6, 0.35], "O91": [8.48, 0.91, 2.59], "O92": [5.16, 1.19, 7.84], "O93": [9.6, 5.42, 8.55], "O94": [9.32, 0.88, 0.03], "O95": [9.36, 10.47, 5.44], "O96": [4.26, 3.12, 2.33], "O97": [1.21, 7.22, 7.77], "O98": [6.96, 3.41, 2.33], "O99": [9.81, 3.02, 1.61], "O100": [6.74, 0.37, 5.86], "O101": [2.28, 1.61, 9.1], "O102": [5.49, 5.13, 0.93], "O103": [5.94, 1.0, 3.18], "O104": [8.56, 5.19, 0.74], "O105": [3.3, 9.5, 7.62], "O106": [3.5, 3.78, 10.14], "O107": [4.25, 10.33, 9.73], "O108": [1.6, 9.6, 10.1], "O109": [10.49, 9.99, 7.86], "C110": [5.6, 1.76, 0.26]}}, "gap_in_hse06_ev": 5.55, "gap_in_r2scan_ev": 4.45, "levels": [{"charges": "+2/+1", "above_valence_edge_in_hse06_ev": 2.66, "below_conduction_edge_in_hse06_ev": 2.89, "above_valence_edge_in_r2scan_ev": 1.64}, {"charges": "+1/0", "above_valence_edge_in_hse06_ev": 2.55, "below_conduction_edge_in_hse06_ev": 3.01, "above_valence_edge_in_r2scan_ev": 1.63}, {"charges": "0/−1", "above_valence_edge_in_hse06_ev": 2.66, "below_conduction_edge_in_hse06_ev": 2.89, "above_valence_edge_in_r2scan_ev": 1.79}, {"charges": "−1/−2", "above_valence_edge_in_hse06_ev": 4.71, "below_conduction_edge_in_hse06_ev": 0.84, "above_valence_edge_in_r2scan_ev": 3.92}, {"charges": "+2/0", "above_valence_edge_in_hse06_ev": 2.6, "below_conduction_edge_in_hse06_ev": 2.95, "above_valence_edge_in_r2scan_ev": 1.64}], "vertical_levels": [{"from_charge": "+2", "to_charge": "+1", "above_valence_edge_in_hse06_ev": 4.48, "below_conduction_edge_in_hse06_ev": 1.08}, {"from_charge": "+1", "to_charge": "+2", "above_valence_edge_in_hse06_ev": 0.76, "below_conduction_edge_in_hse06_ev": 4.79}, {"from_charge": "+1", "to_charge": "0", "above_valence_edge_in_hse06_ev": 5.9, "below_conduction_edge_in_hse06_ev": -0.35, "notes_on_hse06": ["Here it lies within the conduction band."]}, {"from_charge": "0", "to_charge": "+1", "above_valence_edge_in_hse06_ev": -0.17, "below_conduction_edge_in_hse06_ev": 5.72, "notes_on_hse06": ["Here it lies within the valence band."]}, {"from_charge": "0", "to_charge": "−1", "above_valence_edge_in_hse06_ev": 3.88, "below_conduction_edge_in_hse06_ev": 1.67}, {"from_charge": "−1", "to_charge": "0", "above_valence_edge_in_hse06_ev": 1.47, "below_conduction_edge_in_hse06_ev": 4.08}, {"from_charge": "−1", "to_charge": "−2", "above_valence_edge_in_hse06_ev": 6.06, "below_conduction_edge_in_hse06_ev": -0.5, "notes_on_hse06": ["Here it lies within the conduction band."]}, {"from_charge": "−2", "to_charge": "−1", "above_valence_edge_in_hse06_ev": 3.0, "below_conduction_edge_in_hse06_ev": 2.56}], "u_by_charge_in_hse06_ev": {"+1": -0.12, "0": 0.11, "−1": 2.06}, "states_in_hse06": [{"charge": "+2", "unpaired_electrons": 0, "carriers": "on or beside the defect", "lowest_of_the_charges_tried_at_fermi_levels": "below 2.60 eV", "formation_energy_in_r2scan_ev": 5.41, "correction_included_in_hse06_ev": 0.72, "bonds_of_the_added_C": "O at 1.33, Al at 2.00, Al at 2.06 Å", "new_bonds_between_anions": ["O107–C110 at 1.33 Å"], "unpaired_electrons_tried_in_either_method": [0, 2], "starts": {"HSE06": 1, "r²SCAN": 11}, "largest_force_ev_per_angstrom": 0.021, "relaxed_positions_of_atoms_that_moved_over_0.15_angstrom": {"Al13": [2.48, 0.65, 10.61], "Al16": [1.99, 0.05, 2.83], "Al24": [4.87, 3.61, 0.76], "Al25": [4.2, 6.69, 1.29], "Al28": [3.26, 0.91, 7.82], "Al32": [4.51, 8.43, 8.09], "Al33": [5.01, -0.33, 1.68], "Al40": [6.06, 0.43, 9.24], "Al42": [5.52, 2.47, 3.27], "Al43": [5.27, 5.89, 7.26], "O46": [2.39, 9.14, 3.97], "O47": [5.66, 7.9, 4.23], "O48": [5.05, 8.27, 1.17], "O52": [4.44, 4.38, 7.72], "O56": [3.24, -0.11, 1.63], "O61": [0.54, 0.1, 1.82], "O67": [7.65, 0.52, 8.57], "O69": [5.32, 2.69, 5.05], "O70": [5.83, 9.0, 9.17], "O72": [4.24, 6.74, 8.48], "O82": [2.84, 6.32, 10.65], "O86": [5.77, 8.05, 6.86], "O92": [5.04, 0.9, 7.84], "O98": [6.82, 3.35, 2.26], "O102": [5.45, 5.34, 0.97], "O103": [5.65, 0.74, 2.96], "O106": [3.4, 3.86, 10.25], "O107": [4.66, 11.48, 10.58], "C110": [5.5, 1.87, -0.14]}}, {"charge": "+1", "unpaired_electrons": 1, "carriers": "on or beside the defect", "formation_energy_in_r2scan_ev": 7.05, "correction_included_in_hse06_ev": 0.14, "bonds_of_the_added_C": "O at 1.61, Al at 1.94, Al at 1.98 Å", "new_bonds_between_anions": ["O107–C110 at 1.61 Å"], "atoms_with_most_spin": [{"atom": "C110", "spin": 0.82}], "unpaired_electrons_tried_in_either_method": [1, 3], "starts": {"HSE06": 1, "r²SCAN": 15}, "largest_force_ev_per_angstrom": 0.041, "relaxed_positions_of_atoms_that_moved_over_0.15_angstrom": {"Al13": [2.61, 0.63, 10.62], "Al16": [1.99, 0.06, 2.86], "Al24": [4.88, 3.54, 0.71], "Al25": [4.23, 6.67, 1.28], "Al28": [3.27, 0.91, 7.84], "Al32": [4.53, 8.44, 8.1], "Al33": [5.07, -0.18, 1.59], "Al40": [6.02, 0.5, 9.25], "Al42": [5.57, 2.5, 3.27], "Al43": [5.27, 5.92, 7.26], "O46": [2.34, 9.13, 3.98], "O47": [5.65, 7.88, 4.22], "O48": [5.05, 8.24, 1.12], "O52": [4.45, 4.4, 7.72], "O56": [3.28, -0.07, 1.72], "O61": [0.56, 0.1, 1.82], "O67": [7.63, 0.53, 8.57], "O69": [5.3, 2.71, 5.05], "O70": [5.9, 8.97, 9.14], "O72": [4.24, 6.75, 8.48], "O82": [2.85, 6.32, 10.64], "O86": [5.74, 8.05, 6.84], "O92": [5.04, 0.86, 7.79], "O102": [5.46, 5.3, 0.97], "O103": [5.77, 0.76, 3.01], "O106": [3.38, 3.88, 10.27], "O107": [4.72, 11.22, 10.55], "C110": [5.66, 1.92, -0.11]}}, {"charge": "0", "unpaired_electrons": 0, "carriers": "on or beside the defect", "lowest_of_the_charges_tried_at_fermi_levels": "above 2.60 eV and below 2.66 eV", "formation_energy_in_r2scan_ev": 8.68, "bonds_of_the_added_C": "Al at 1.98, Al at 2.01, Al at 2.05 Å", "other_minima": [{"uncorrected_energy_over_this_in_hse06_ev": 0.05, "unpaired_electrons": 2}], "unpaired_electrons_tried_in_either_method": [0, 2], "starts": {"HSE06": 2, "r²SCAN": 16}, "largest_force_ev_per_angstrom": 0.036, "relaxed_positions_of_atoms_that_moved_over_0.15_angstrom": {"Al24": [4.9, 3.53, 0.71], "O66": [6.88, 9.83, 1.07]}}, {"charge": "−1", "unpaired_electrons": 1, "carriers": "on or beside the defect", "lowest_of_the_charges_tried_at_fermi_levels": "above 2.66 eV and below 4.71 eV", "formation_energy_in_r2scan_ev": 10.47, "correction_included_in_hse06_ev": 0.25, "bonds_of_the_added_C": "Al at 1.91, Al at 1.94, Al at 1.97 Å", "atoms_with_most_spin": [{"atom": "C110", "spin": 0.79}], "unpaired_electrons_tried_in_either_method": [1], "starts": {"HSE06": 1, "r²SCAN": 14}, "largest_force_ev_per_angstrom": 0.026, "relaxed_positions_of_atoms_that_moved_over_0.15_angstrom": {"O66": [6.87, 9.77, 1.15]}}, {"charge": "−2", "unpaired_electrons": 0, "lowest_of_the_charges_tried_at_fermi_levels": "above 4.71 eV", "formation_energy_in_r2scan_ev": 14.39, "correction_included_in_hse06_ev": 0.88, "bonds_of_the_added_C": "Al at 1.90, Al at 1.92, Al at 1.93 Å", "unpaired_electrons_tried_in_either_method": [0], "starts": {"HSE06": 1, "r²SCAN": 7}, "largest_force_ev_per_angstrom": 0.03, "relaxed_positions_of_atoms_that_moved_over_0.15_angstrom": {"Al6": [0.96, 4.57, 4.6], "Al12": [8.51, 2.53, 2.78], "Al24": [5.06, 3.27, 0.6], "Al27": [8.28, 10.54, 1.11], "Al44": [8.43, 5.33, 4.66], "O51": [1.4, 4.19, 2.82], "O57": [7.06, 5.62, 3.58], "O65": [9.76, 4.7, 3.76], "O66": [6.74, 9.59, 1.3], "O78": [9.38, 9.06, 1.17], "O88": [7.43, 7.14, 1.73], "O98": [7.02, 3.43, 2.51], "O99": [9.93, 2.94, 1.88], "O103": [5.92, 0.96, 3.33], "O104": [8.63, 4.94, 0.86], "O107": [4.13, 10.26, 9.67], "C110": [6.06, 1.67, 0.31]}}]}